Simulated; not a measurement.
{"formula": "TcC3O3Cl", "space_group": "I-43m", "property": "orbital make-up of the electronic states", "method": {"name": "r²SCAN+rVV10, with Löwdin's projections of the states", "program": "our DFT code", "known_error": "In our tests on 61 crystals, our DFT code and VASP agreed within 0.05 eV on a centre and 1 point on a share nine times in ten, but another choice of orbitals often changes a share by 10 to 60% of itself, and typically moves a centre by 0.1 eV, or by 0.3 for an early metal's d and 0.7 for a metal's p."}, "notes": ["Our DFT code projects the states on free atoms' orbitals, made orthogonal by Löwdin's method, and our own script averages over energy, so counts and shares are approximate.", "A shell's centre is the mean energy of the middle 80% of its filled states, over all its element's atoms, and its marks are the means around their 10% and 90% points. Its count includes its share of the bonds, so a formally empty shell has one too.", "What a shell has below the lowest energy that is counted, as in the 2s bands of N, O and F, is left out, so its count can be short.", "Energies are from the valence-band top, and states are counted down to −12 eV. A shell may have gaps between its marks, so its centre is a mean and needn't be a level. Weight in a distant band can pull a mark far out, and the centre too.", "The shares of the highest filled and the lowest empty state are means over any states that are degenerate with them. Those within 0.3 eV can differ, since a flatter band nearby can outweigh that state.", "The rest of the states lies in shells that aren't named, such as most elements' outer s, or in no orbital, as between the atoms. Most metals' empty p shells aren't projected on, so their neighbours' counts and shares take in part of that weight.", "The remaining notes are on the crystal's structure and ground state.", "In a crystal of molecules, the gap in r²SCAN+rVV10 was typically 35 to 45% narrower than by G₀W₀ in our tests."], "structure": {"cell": {"a": 10.113}, "sites": [["Tc", "8c", 0.1349, 0.1349, 0.1349], ["C", "24g", 0.1368, 0.1368, 0.3216], ["O", "24g", 0.1387, 0.1387, 0.435], ["Cl", "8c", 0.382, 0.382, 0.382]], "relaxed_in": "r²SCAN+rVV10", "starting_structure": "a calculated one from the Materials Cloud three-dimensional crystals database, as copied in the data set Massive Atomic Diversity"}, "values": {"filled_shells": {"Tc 4d": {"electrons_per_atom": 6.0, "centre_eV": -1.74, "lower_mark_eV": -6.2, "upper_mark_eV": 0.0}, "C 2p": {"electrons_per_atom": 2.1, "centre_eV": -5.25, "lower_mark_eV": -6.7, "upper_mark_eV": -2.8}, "O 2p": {"electrons_per_atom": 4.4, "centre_eV": -5.43, "lower_mark_eV": -8.2, "upper_mark_eV": -2.3}, "Cl 3p": {"electrons_per_atom": 5.4, "centre_eV": -3.22, "lower_mark_eV": -4.9, "upper_mark_eV": -1.8}}, "shares_within_0.3_eV_of_the_valence_band_top_percent": {"Tc 4d": 65, "O 2p": 19, "C 2p": 8, "Cl 3p": 6, "the rest": 2}, "shares_within_0.3_eV_of_the_conduction_band_bottom_percent": {"C 2p": 34, "Tc 4d": 29, "O 2p": 15, "Cl 3p": 2, "the rest": 20}, "shares_of_the_highest_filled_state_percent": {"Tc 4d": 67, "O 2p": 17, "Cl 3p": 8, "C 2p": 6, "the rest": 2}, "shares_of_the_lowest_empty_state_percent": {"C 2p": 34, "Tc 4d": 28, "O 2p": 15, "Cl 3p": 2, "the rest": 20}}, "ground_state": {"method": "r²SCAN+rVV10", "program": "our DFT code", "energy_above_hull_meV_per_atom": 131, "magnetic_order": "none"}, "run_times": {"this_property": ["Our DFT code, r²SCAN+rVV10 single point with density of states (32 atoms, 4×4×4 k-mesh, 8×8×8 k-mesh for the density of states): 36 s on 16 vCPUs (AMD EPYC)."]}}